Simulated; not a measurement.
{"formula": "LaRu4Sb12", "space_group": "Im-3", "property": "relaxed structure and ground state", "method": {"name": "BEEF-vdW", "program": "VASP 6.6.1", "in_general": "The crystal is relaxed with density functional theory in VASP, a plane-wave PAW code, using BEEF-vdW, a nonlocal van der Waals functional that was trained on molecules, solids and surfaces, with spin. DFT starts from a learned potential's guess (PET-MAD or PET-OMat) where that lies near the starting structure, and from the starting structure too where the guess goes far. A few collinear magnetic orders are tried wherever a moment survives, and the relaxation keeps the starting symmetry unless such an order lowers it. All this is at 0 K, for perfectly ordered crystals, without zero-point energy, spin–orbit coupling or a Hubbard U. VASP gives the energies, forces and stresses, and our own optimiser moves the atoms and the cell, with the stress corrected for the finite cutoff."}, "structure": {"cell": {"a": 9.452}, "sites": [["La", "2a", 0, 0, 0], ["Ru", "8c", 0.25, 0.25, 0.25], ["Sb", "24g", 0, 0.1581, 0.3403]], "relaxed_in": "BEEF-vdW", "starting_structure": "a calculated one from the Materials Project", "before_relaxation": {"space_group": "Im-3", "cell": {"a": 9.337}, "sites": [["La", "2a", 0, 0, 0], ["Ru", "8c", 0.25, 0.25, 0.25], ["Sb", "24g", 0, 0.1586, 0.3412]]}}, "values": {"volume_Å3_per_atom": 24.83, "density_g_per_cm3": 7.88, "formation_energy_eV_per_atom": -0.296, "band_gap_eV": 0.0, "magnetic_order": "none"}, "notes_on_the_results": {"notes": ["Relaxed LaRu₄Sb₁₂: space group Im-3, 17 atoms in the primitive cell, 24.83 Å³ per atom, 7.88 g/cm³", "Neighbours: La has 12 Sb at 3.55 Å [distorted icosahedron]. Ru has 6 Sb at 2.66 Å [octahedron, angles 84 to 96°]. Sb has 2 Ru at 2.66 Å (125° apart), 2 Sb at 2.99 and 3.02 Å and 1 La at 3.55 Å.", "Formation energy: −0.296 eV per atom, from double hcp La (space group P6_3/mmc), hcp Ru (space group P6_3/mmc) and rhombohedral Sb (space group R-3m).", "Magnetism: no moments survive from a start with parallel spins.", "Band gap (BEEF-vdW): none, so it is a metal. The density of states at the Fermi level, averaged over about 0.1 eV, is 0.55 per eV per atom."]}, "run_times": {"this_calculation": ["VASP, BEEF-vdW single point, 2 runs (17 atoms): 81 s (3×3×3 k-mesh, spin-polarised, light settings) and 2.5 min (5×5×5 k-mesh) on 32 vCPUs (Intel Xeon).", "The learned potential PET-OMat, finite-difference Hessian to precondition DFT's relaxation (17 atoms): 11 s on 4 vCPUs (AMD EPYC).", "VASP, BEEF-vdW relaxation (17 atoms, 4×4×4 k-mesh, 3 steps): 4.9 min on 32 vCPUs (AMD EPYC).", "VASP, BEEF-vdW single point with band energies (17 atoms, 5×5×5 k-mesh, bands at 23 k-points): 5.7 min on 32 vCPUs (Intel Xeon).", "Together these used 7.7 vCPU-hours."]}}